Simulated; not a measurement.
{"formula": "C8H18N12", "space_group": "P-1", "property": "orbital make-up of the electronic states", "method": {"name": "r²SCAN+rVV10, with Löwdin's projections of the states", "program": "our DFT code", "known_error": "In our tests on 61 crystals, our DFT code and VASP agreed within 0.05 eV on a centre and 1 point on a share nine times in ten, but another choice of orbitals often changes a share by 10 to 60% of itself, and typically moves a centre by 0.1 eV, or by 0.3 for an early metal's d and 0.7 for a metal's p."}, "notes": ["Our DFT code projects the states on free atoms' orbitals, made orthogonal by Löwdin's method, and our own script averages over energy, so counts and shares are approximate.", "A shell's centre is the mean energy of the middle 80% of its filled states, over all its element's atoms, and its marks are the means around their 10% and 90% points. Its count includes its share of the bonds, so a formally empty shell has one too.", "Energies are from the valence-band top, and states are counted down to −12 eV. A shell may have gaps between its marks, so its centre is a mean and needn't be a level. Weight in a distant band can pull a mark far out, and the centre too.", "The shares of the highest filled and the lowest empty state are means over any states that are degenerate with them. Those within 0.3 eV can differ, since a flatter band nearby can outweigh that state.", "The rest of the states lies in shells that aren't named, such as most elements' outer s, or in no orbital, as between the atoms.", "The remaining notes are on the crystal's structure and ground state.", "In a crystal of molecules, the gap in r²SCAN+rVV10 was typically 35 to 45% narrower than by G₀W₀ in our tests."], "caution": "Some of these results are doubtful; see the notes after them.", "values": {"filled_shells": {"C 2p": {"electrons_per_atom": 2.6, "centre_eV": -5.82, "lower_mark_eV": -9.2, "upper_mark_eV": -2.9}, "H 1s": {"electrons_per_atom": 0.6, "centre_eV": -6.2, "lower_mark_eV": -9.5, "upper_mark_eV": -3.4}, "N 2p": {"electrons_per_atom": 3.4, "centre_eV": -4.81, "lower_mark_eV": -10.2, "upper_mark_eV": -1.0}}, "shares_within_0.3_eV_of_the_valence_band_top_percent": {"N 2p": 89, "C 2p": 7, "the rest": 3}, "shares_within_0.3_eV_of_the_conduction_band_bottom_percent": {"N 2p": 91, "C 2p": 2, "H 1s": 1, "the rest": 6}, "shares_of_the_highest_filled_state_percent": {"N 2p": 89, "C 2p": 8, "H 1s": 1, "the rest": 3}, "shares_of_the_lowest_empty_state_percent": {"N 2p": 90, "C 2p": 3, "H 1s": 1, "the rest": 6}}, "structure": {"cell": {"a": 8.683, "b": 8.87, "c": 9.462, "alpha": 67.64, "beta": 85.19, "gamma": 71.12}, "sites": [["C", "2i", 0.0472, 0.3452, 0.2289], ["C", "2i", 0.1324, 0.0515, 0.7818], ["C", "2i", 0.1455, 0.4415, 0.2689], ["C", "2i", 0.2649, 0.2355, 0.0782], ["C", "2i", 0.2708, 0.0841, 0.3539], ["C", "2i", 0.3409, 0.3641, 0.0933], ["C", "2i", 0.3801, 0.1877, 0.3616], ["C", "2i", 0.4047, 0.3874, 0.6975], ["H", "2i", 0.0232, 0.5804, 0.8795], ["H", "2i", 0.0353, 0.7606, 0.3823], ["H", "2i", 0.0349, 0.6962, 0.6822], ["H", "2i", 0.0883, 0.1171, 0.1955], ["H", "2i", 0.1079, 0.5771, 0.1943], ["H", "2i", 0.1373, 0.2847, 0.6366], ["H", "2i", 0.1312, 0.431, 0.3873], ["H", "2i", 0.1869, 0.2871, 0.9752], ["H", "2i", 0.1919, 0.0643, 0.4506], ["H", "2i", 0.2825, 0.4951, 0.0135], ["H", "2i", 0.3398, 0.9605, 0.3472], ["H", "2i", 0.3566, 0.117, 0.0804], ["H", "2i", 0.3801, 0.1925, 0.4752], ["H", "2i", 0.4138, 0.1426, 0.8214], ["H", "2i", 0.43, 0.7932, 0.1319], ["H", "2i", 0.4707, 0.3265, 0.072], ["H", "2i", 0.4464, 0.4562, 0.289], ["H", "2i", 0.5056, 0.1313, 0.3355], ["N", "2i", 0.0528, 0.9362, 0.8419], ["N", "2i", 0.0849, 0.1927, 0.6504], ["N", "2i", 0.1443, 0.8136, 0.9658], ["N", "2i", 0.1636, 0.1879, 0.2126], ["N", "2i", 0.2429, 0.6086, 0.5272], ["N", "2i", 0.27, 0.0035, 0.8644], ["N", "2i", 0.2701, 0.4391, 0.6096], ["N", "2i", 0.2718, 0.8538, 0.979], ["N", "2i", 0.3202, 0.3659, 0.249], ["N", "2i", 0.3502, 0.6622, 0.5609], ["N", "2i", 0.4539, 0.5252, 0.6687], ["N", "2i", 0.4796, 0.2269, 0.7932]], "relaxed_in": "r²SCAN+rVV10", "starting_structure": "a measured one from the Crystallography Open Database"}, "ground_state": {"method": "r²SCAN+rVV10", "program": "our DFT code", "energy_above_hull_meV_per_atom": 212, "magnetic_order": "none"}, "notes_on_the_results": {"notes": ["What a shell has below the lowest energy that is counted, as in the 2s bands of N, O and F, is left out, so its count can be short. That limit may run through a band here, so the marks and centres of N 2p may depend on it.", "The remaining notes are on the crystal's structure and ground state.", "Its volume ends 5% smaller than in the measured structure from which it began. The calculation leaves out thermal and zero-point expansion."]}, "run_times": {"this_property": ["Our DFT code, r²SCAN+rVV10 single point with density of states (76 atoms, 36 k-points, 7×7×7 k-mesh for the density of states): 11 min on 16 vCPUs (Intel Xeon)."]}}